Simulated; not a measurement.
{"formula": "MgGaAlTe2Se2", "space_group": "P1", "property": "dielectric response", "method": {"name": "r²SCAN perturbation theory for the field, and r²SCAN+rVV10 finite displacements for the vibrations, at 0 K", "program": "dft", "known_error": "In our tests against measurements, in r²SCAN, electronic permittivities of main-group and closed-shell compounds were typically 4% too high (65 crystals), and static ones under 20 were 4% off (85, mostly measured at room temperature)."}, "notes": ["The indices and the reflectance, at normal incidence, hold well below the gap and above the vibrations, and the polarisability is by Clausius and Mossotti's relation. A single permittivity is a mean over directions, and the single index and the reflectance follow from the mean electronic permittivity. The principal indices are listed lowest first, and the birefringence is their spread.", "Tensors have x along a and y in the plane of a and b, and a Born tensor is that of the atom at its site's listed position, with a row for each direction of the field. An element's sites are numbered in the structure's order.", "The listed frequencies are harmonic, at Γ and transverse, with each degenerate set given once. Stability away from Γ wasn't calculated.", "The static permittivity is for a cell that keeps its shape, so it leaves out any part from a piezoelectric strain.", "The values leave out spin–orbit coupling.", "The remaining notes are on the crystal's structure and ground state.", "The gap in r²SCAN+rVV10 is typically 20 to 30% too narrow, by our tests."], "values": {"static_permittivity": 8.96, "electronic_permittivity": 6.33, "ionic_permittivity": 2.64, "refractive_index": 2.52, "principal_refractive_indices": [2.476, 2.496, 2.572], "birefringence": 0.097, "reflectance_below_the_gap": 0.186, "electronic_polarisability_Å3_per_formula_unit": 30.5, "static_permittivity_tensor": [[8.73, -0.05, 0.09], [-0.05, 8.88, 0.05], [0.09, 0.05, 9.28]], "electronic_permittivity_tensor": [[6.14, -0.03, 0.08], [-0.03, 6.27, -0.11], [0.08, -0.11, 6.57]], "born_charges_e": [{"site": "Mg", "mean": 2.05, "tensor": [[2.16, 0.26, -0.03], [-0.26, 2.22, -0.03], [-0.15, 0, 1.77]]}, {"site": "Ga", "mean": 2.58, "tensor": [[2.46, -0.45, 0.02], [0.45, 2.49, -0.04], [0.18, 0.06, 2.78]]}, {"site": "Al", "mean": 2.44, "tensor": [[2.34, 0.51, -0.06], [-0.56, 2.31, 0.05], [0.09, -0.03, 2.66]]}, {"site": "Te1", "mean": -1.5, "tensor": [[-1.74, 0.16, -0.3], [0.36, -1.27, -0.49], [-0.46, -0.6, -1.49]]}, {"site": "Te2", "mean": -1.56, "tensor": [[-1.31, -0.35, 0.25], [-0.2, -1.76, -0.31], [0.31, -0.35, -1.61]]}, {"site": "Se1", "mean": -2.0, "tensor": [[-1.77, -0.37, -0.45], [-0.22, -2.19, 0.6], [-0.47, 0.64, -2.03]]}, {"site": "Se2", "mean": -2.01, "tensor": [[-2.15, 0.23, 0.57], [0.44, -1.8, 0.23], [0.51, 0.27, -2.08]]}], "infrared_active_frequencies_cm-1": [69, 71, 89, 98, 99, 116, 117, 153, 175, 209, 219, 234, 243, 257, 277, 299, 340, 349], "permittivity_that_each_adds": [0.1, 0.11, 0.05, 0.03, 0.06, 0.01, 0.07, 0.01, 0.01, 0.24, 0.2, 0.11, 0.53, 0.28, 0.38, 0.07, 0.21, 0.18], "other_optical_frequencies_cm-1": [], "highest_polar_longitudinal_frequency_cm-1": 368}, "structure": {"cell": {"a": 5.929, "b": 5.993, "c": 6.935, "alpha": 114.31, "beta": 114.51, "gamma": 90.22}, "sites": [["Mg", "1a", 0, 0, 0], ["Ga", "1a", 0.5007, 0.4612, 0.0058], ["Al", "1a", 0.7255, 0.2263, 0.5034], ["Te", "1a", 0.1303, 0.5826, 0.7235], ["Te", "1a", 0.8858, 0.8428, 0.2822], ["Se", "1a", 0.3891, 0.3687, 0.2694], ["Se", "1a", 0.5996, 0.1052, 0.7407]], "relaxed_in": "r²SCAN+rVV10", "starting_structure": "a calculated one from the Open Quantum Materials Database"}, "ground_state": {"method": "r²SCAN+rVV10", "program": "dft", "energy_above_hull_meV_per_atom": 45, "magnetic_order": "none"}, "notes_on_the_results": {"notes": ["Of the 2.64 that the ions add to the mean permittivity, 0.53 comes from the vibration at 243 cm⁻¹ (kinetic energy 71% Mg and 11% Te), 0.38 from that at 277 cm⁻¹ (58% Mg, 20% Al and 19% Se) and 0.28 from that at 257 cm⁻¹ (83% Mg and 12% Se). The lowest vibration that adds 0.1 or more is at 71 cm⁻¹ (51% Te and 33% Se), and adds 0.11. The polar vibrations' mean frequency, weighted by what each adds and taken over inverse squares, is 181 cm⁻¹. That leaves out those under 71 cm⁻¹, which together add only 0.10.", "The lowest optical vibration's kinetic energy is 61% Te and 24% Se, and the highest one's 83% Al and 13% Se."]}, "run_times": {"this_property": ["r²SCAN+rVV10 finite-difference Γ-point phonons with their ground state (7 atoms, 96 k-points): 96 s on 16 vCPUs (AMD EPYC).", "r²SCAN DFPT permittivity and Born charges with their ground state (7 atoms, 96 k-points, further k-points of its own for the field's response): 27 s on 16 vCPUs (AMD EPYC).", "Together these used 33 vCPU-minutes."]}}